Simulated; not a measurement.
{"formula": "C14H14ClNO2S", "space_group": "P-1", "property": "Bader charges", "method": {"name": "r²SCAN+rVV10, with Bader's analysis of the density", "program": "our DFT code", "known_error": "In our tests on over 100 crystals, our DFT code's and VASP's mean charges of an element differed by 0.01 e in the median, and by about 0.3 e at most, in perchlorates, where our DFT code's match a calculation with all the electrons."}, "notes": ["Sites are numbered by element in the order of the structure's list, and are given only where an element's atoms differ by 0.05 e or more.", "A Bader charge is not an oxidation state: in a salt it's usually smaller, and in an alloy it also counts how the atoms share the space.", "Our own script averages the atoms' charges, and gives any maximum of the density on a bond between two like atoms of a non-metal or metalloid to those atoms.", "The remaining notes are on the crystal's structure and ground state.", "In a crystal of molecules, the gap in r²SCAN+rVV10 was typically 35 to 45% narrower than by G₀W₀ in our tests."], "structure": {"cell": {"a": 7.976, "b": 8.023, "c": 10.614, "alpha": 94.77, "beta": 95.67, "gamma": 107.34}, "sites": [["C", "2i", 0.0555, 0.2874, 0.0469], ["C", "2i", 0.0701, 0.4552, 0.2453], ["C", "2i", 0.1114, 0.5688, 0.7784], ["C", "2i", 0.1249, 0.7377, 0.9774], ["C", "2i", 0.1561, 0.3851, 0.1576], ["C", "2i", 0.2132, 0.6657, 0.8915], ["C", "2i", 0.2266, 0.9822, 0.6531], ["C", "2i", 0.2583, 0.0885, 0.3481], ["C", "2i", 0.2738, 0.9251, 0.3074], ["C", "2i", 0.4054, 0.9576, 0.651], ["C", "2i", 0.4072, 0.6954, 0.9275], ["C", "2i", 0.4245, 0.7944, 0.6097], ["C", "2i", 0.4093, 0.2283, 0.3914], ["C", "2i", 0.4402, 0.9026, 0.309], ["H", "2i", 0.1455, 0.5279, 0.3338], ["H", "2i", 0.1418, 0.9329, 0.5621], ["H", "2i", 0.1292, 0.1063, 0.3492], ["H", "2i", 0.1574, 0.9126, 0.7265], ["H", "2i", 0.164, 0.6764, 0.5241], ["H", "2i", 0.1553, 0.8151, 0.2767], ["H", "2i", 0.1991, 0.8153, 0.0647], ["H", "2i", 0.2397, 0.1211, 0.6727], ["H", "2i", 0.2969, 0.4044, 0.1764], ["H", "2i", 0.4004, 0.3556, 0.4268], ["H", "2i", 0.4335, 0.5704, 0.9352], ["H", "2i", 0.4521, 0.777, 0.0191], ["H", "2i", 0.4528, 0.7744, 0.2795], ["H", "2i", 0.4868, 0.76, 0.8572], ["O", "2i", 0.0675, 0.3522, 0.5723], ["O", "2i", 0.3621, 0.446, 0.7045], ["N", "2i", 0.2721, 0.6472, 0.5643], ["S", "2i", 0.2075, 0.4865, 0.6533], ["Cl", "2i", 0.1548, 0.1934, 0.9352]], "relaxed_in": "r²SCAN+rVV10", "starting_structure": "a measured one from the Crystallography Open Database"}, "values": {"mean_charges_e": {"C": 0.0, "H": 0.09, "O": -1.39, "N": -1.41, "S": 3.14, "Cl": -0.23}, "charges_of_unlike_sites_e": {"C1": 0.04, "C2": -0.02, "C3": -0.2, "C4": 0.02, "C5": 0.02, "C6": 0.02, "C7": -0.03, "C8": -0.03, "C9": -0.05, "C10": 0.01, "C11": -0.01, "C12": 0.33, "C13": -0.01, "C14": -0.05, "H1": 0.1, "H2": 0.03, "H3": 0.06, "H4": 0.02, "H5": 0.48, "H6": 0.06, "H7": 0.09, "H8": 0.06, "H9": 0.1, "H10": 0.07, "H11": 0.05, "H12": 0.03, "H13": 0.06, "H14": 0.05}, "mean_basin_volumes_Å3": {"C": 10.4, "H": 6.2, "O": 17.5, "N": 13.4, "S": 5.7, "Cl": 30.2}}, "ground_state": {"method": "r²SCAN+rVV10", "program": "our DFT code", "energy_above_hull_meV_per_atom": 224, "magnetic_order": "none"}, "notes_on_the_results": {"notes": ["The remaining notes are on the crystal's structure and ground state.", "Its volume ends 7% smaller than in the measured structure from which it began. The calculation leaves out thermal and zero-point expansion."]}, "run_times": {"this_property": ["Our DFT code, r²SCAN+rVV10 single point with Bader charges (66 atoms, 64 k-points): 42 s on 16 vCPUs (AMD EPYC)."]}}